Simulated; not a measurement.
{"formula": "MnAsO4·H2O", "space_group": "C2/c", "property": "band gap and magnetic moments under pressure", "method": {"name": "r²SCAN+U (U = 1.7 eV on Mn), from cells of slightly less and more volume with the shape and atoms relaxed, at 0 K", "program": "dft", "known_error": "In our tests of r²SCAN on nine mostly stiff crystals without moments, the gap's dE/d ln V was on average 1.0 eV from the measured one and its dE/dP 7 meV per GPa, though a soft crystal's error per GPa can be many times that, and those tests say nothing of a magnet's slopes."}, "notes": ["The remaining notes are on the crystal's structure and ground state.", "In our tests on oxides, the gap in r²SCAN with a U missed measured ones by 0.5 eV on average, and was about as often too wide as too narrow.", "r²SCAN+U can choose the wrong magnetic order, or give one to a crystal that really has none."], "caution": "Some of these results are doubtful; see the notes after them.", "structure": {"cell": {"a": 6.995, "b": 7.906, "c": 7.485, "beta": 111.78}, "sites": [["Mn", "4c", 0.25, 0.25, 0], ["H", "8f", 0.0827, 0.0324, 0.7004], ["As", "4e", 0, 0.4303, 0.25], ["O", "4e", 0, 0.8932, 0.25], ["O", "8f", 0.0278, 0.3089, 0.077], ["O", "8f", 0.2154, 0.4505, 0.8462]], "relaxed_in": "r²SCAN+U (U = 1.7 eV on Mn)", "starting_structure": "a calculated one from the Materials Project"}, "values": {"gap_slope_with_pressure_meV_per_GPa": -17.9, "gap_slope_with_log_volume_eV": 1.04, "least_direct_gap_slope_with_log_volume_eV": 0.88, "log_moment_slope_with_log_volume": 0.12, "hydrostatic_bulk_modulus_GPa": 57.9}, "ground_state": {"method": "r²SCAN+U", "program": "dft", "energy_above_hull_meV_per_atom": 0, "band_gap_eV": 2.24, "magnetic_order": "antiferromagnetic"}, "notes_on_the_results": {"notes": ["With 2% less and more volume (steps of 0.02 in ln V), and the shape and atoms relaxed, in the same magnetic order, the pressure changes by +1.21 and −1.11 GPa, which is a bulk modulus of 57.9 GPa. Each 1% of volume changes a by 0.27%, b by 0.22% and c by 0.35%, and the angles too.", "The r²SCAN+U gap changes by −24 meV when squeezed and by +17 meV when stretched, so dE/d ln V is 1.04 eV and dE/dP is −17.9 meV per GPa.", "The least direct gap changes by −21 meV when squeezed and by +14 meV when stretched, so its dE/d ln V is 0.88 eV and its dE/dP is −15.2 meV per GPa.", "The integral of the spin density's size, which is 0.47 μB per atom, changes by −0.23% when squeezed and by +0.23% when stretched, so d ln m/d ln V is 0.12.", "A slope of under 1 eV in the volume is within the method's error, so even its sign is unsure."]}, "run_times": {"this_property": ["r²SCAN+U relaxation in a fixed cell, 7 runs (36 atoms, 120 k-points, spin-polarised): from 35 s (2 steps) to 83 s (6 steps) on 16 vCPUs (AMD EPYC), summing to 7.3 min.", "r²SCAN+U single point with band energies, 3 runs (36 atoms, 120 k-points, spin-polarised): from 29 s (bands at 40 k-points) to 51 s (bands at 38 k-points) on 16 vCPUs (AMD EPYC), summing to 1.8 min.", "Together these used 2.4 vCPU-hours."]}}